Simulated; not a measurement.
{"formula": "Zr3Mn2Ga", "space_group": "P4/mmm", "property": "relaxed structure and formation energy", "method": {"name": "r²SCAN", "program": "dft", "known_error": "On magnetic metals in our tests, it missed measured formation enthalpies by 0.08 eV per atom and volumes by 2% on average. Its competing phases and elements may have used any of our builds. Put on one zero, their energies agreed within 0.13 meV per atom in nine of ten, but about one magnetic run in fifty ended in another state."}, "notes": ["A learned potential took the relaxation's first steps, and DFT finished it. No distortion of lower symmetry was looked for, except any that an order of spins or orbitals brings, so the crystal may be unstable against one.", "The hull is built from a list of measured and predicted phases of these elements, in the same method. Most of those were relaxed by a learned potential and then loosely by DFT, which in a few left the potential's cell as it was.", "In our tests the cohesive energies of 22 transition metals missed by 0.4 eV per atom on average, and a compound carries its elements' errors in proportion.", "The states at the Fermi level are averaged over about 0.1 eV.", "A label such as Zr1 counts that element's sites, in the structure's order.", "The formation energy is relative to ω-Zr (lower in r²SCAN than its usual form), antiferromagnetic δ-Mn (lower in r²SCAN than its usual form) and α-Ga.", "Our list of phases has no other structure of this formula, so none was compared.", "r²SCAN can give a metal moments that are too large, or that the real one lacks, and can choose the wrong order.", "r²SCAN's large moments on Mn made several metals' volumes over 5% too large in our tests."], "caution": "Some of these results are doubtful; see the notes after them.", "values": {"formation_energy_eV_per_atom": -0.208, "energy_above_hull_meV_per_atom": 142, "cohesive_energy_eV_per_atom": 4.6, "band_gap_eV": 0.0, "states_at_fermi_level_per_eV_per_atom": 0.58, "unenhanced_sommerfeld_coefficient_mJ_per_K2_per_mol_of_atoms": 1.36, "density_g_per_cm3": 6.65, "volume_Å3_per_atom": 18.86, "magnetic_order": "antiferromagnetic", "kind_of_order_is_decided_in_this_method": true, "net_moment_μB_per_formula_unit": 0.0, "dimensions_of_bonding": 3, "is_polar": false, "nearest_neighbours_Å": {"Zr–Ga": 2.93, "Zr–Mn": 2.95}, "neighbours": {"Zr1": "8 Mn at 2.95 Å and 4 Zr at 3.08 Å [cuboctahedron]", "Zr2": "4 Ga at 2.93 Å, 4 Mn at 2.96 Å and 4 Zr at 3.08 Å [cuboctahedron]", "Mn": "8 Zr (4 at 2.95 and 4 at 2.96 Å) and 4 Mn at 3.08 Å [cuboctahedron]", "Ga": "8 Zr at 2.93 Å and 4 Ga at 3.08 Å [cuboctahedron]"}, "shortest_distances_of_other_pairs_Å": {"Mn–Ga": 3.97}, "lowest_mixture_of_other_formulas": [{"formula": "Zr2Ga", "space_group": "I4/mcm", "share_of_atoms": 0.5, "formation_energy_eV_per_atom": -0.53, "structure_is_from": "the Materials Project"}, {"formula": "ZrMn2", "space_group": "P6_3/mmc", "share_of_atoms": 0.5, "formation_energy_eV_per_atom": -0.171, "structure_is_from": "the Materials Project"}], "energy_above_that_mixture_meV_per_atom": 142}, "structure": {"cell": {"a": 3.081, "c": 11.92}, "sites": [["Zr", "1a", 0, 0, 0], ["Zr", "2g", 0, 0, 0.3355], ["Mn", "2h", 0.5, 0.5, 0.1673], ["Ga", "1d", 0.5, 0.5, 0.5]], "relaxed_in": "r²SCAN", "before_relaxation": {"source": "a guess, made by putting other elements into a known structure and scaling its cell", "space_group": "P4/mmm", "cell": {"a": 3.269, "c": 9.453}, "sites": [["Zr", "1a", 0, 0, 0], ["Zr", "2g", 0, 0, 0.3269], ["Mn", "2h", 0.5, 0.5, 0.1711], ["Ga", "1d", 0.5, 0.5, 0.5]]}}, "notes_on_the_results": {"notes": ["The crystal's relaxation moved far from the starting structure."]}, "run_times": {"relaxation_and_ground_state": ["The learned potential PET-OMat, first guess at the structure, which DFT may not use (6 atoms): 8 s on 4 vCPUs (Intel Xeon).", "r²SCAN single point, 7 runs (6 atoms, spin-polarised): from 11 s (100 k-points) to 34 s (576 k-points, light settings) on 4 vCPUs (AMD EPYC), summing to 2.8 min.", "r²SCAN relaxation, 8 runs (spin-polarised): from 11 s (12 atoms, 162 k-points, 2 steps) to 38 s (12 atoms, 162 k-points, 10 steps) on 16 vCPUs (AMD EPYC), summing to 2.4 min.", "r²SCAN single point, 24 runs (spin-polarised): from 10 s (6 atoms, 392 k-points, light settings) to 30 s (12 atoms, 243 k-points, light settings) on 4 vCPUs (AMD EPYC), summing to 7.1 min.", "r²SCAN single point, 8 runs (spin-polarised): from 10 s (12 atoms, 216 k-points, light settings) to 32 s (24 atoms, 128 k-points, light settings) on 16 vCPUs (AMD EPYC), summing to 2.1 min.", "r²SCAN single point with band energies (6 atoms, 768 k-points, bands at 196 k-points, spin-polarised): 25 s on 16 vCPUs (AMD EPYC).", "Together these used 2.0 vCPU-hours."]}}